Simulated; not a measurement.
{"formula": "LiCoF4", "space_group": "P2_1/c", "property": "surface energy and band edges", "of": {"face": "(0 0 1)", "termination": "F, with F at 0.14 Å and LiCo at 0.81 Å beneath it as cut"}, "method": {"name": "r²SCAN+U (U = 2.3 eV on Co) on a slab", "program": "dft", "known_error": "Magnets with a gap are untested, and on ten faces of other crystals ionisation energies were on average 0.8 eV too low in r²SCAN and 0.4 eV off in HSE06, and up to 1.7 and 1.1 too low. No slab in those tests had a U."}, "notes": ["The slab was started in the crystal's magnetic order, and no other was tried at the face.", "The band edges are the crystal's own, and leave out the face's states in the gap.", "The moments are sizes, for each element's outermost atoms, however deep those lie. Each is within a sphere whose radius is about 0.4 of its atom's shortest bond, so a change in that bond at the face changes the value by that alone.", "The cut breaks 7.9 Co–F (1.97 Å) and 7.9 Li–F (2.05 Å) bonds per nm², for the two new faces together.", "In the slab's middle, the orbitals that have a U started from the crystal's own filling. Near its faces they went on from a thinner slab's, which had started from that too. The free atoms were slightly shaken. The outer ions' other fillings weren't searched, and one may lie lower.", "The slab is bare and stoichiometric. A learned potential (PET-OMat) chose its cut and starting positions, from which r²SCAN+U relaxed it, with its middle held. A reconstruction may have been missed.", "The remaining notes are on the crystal's structure and ground state.", "In our tests on five chlorides and bromides, the gap in r²SCAN with a U was up to 1.5 eV too narrow. We have tested no fluoride, whose gap may be several eV too narrow.", "r²SCAN+U can choose the wrong magnetic order, or give one to a crystal that really has none."], "values": {"surface_energy_J_per_m2": 0.66, "ionisation_energy_eV": 9.3, "electron_affinity_eV": 6.53, "gap_at_face_eV": 2.26, "filled_surface_states_above_valence_top_eV": 0.51, "tensile_surface_stress_averaged_over_directions_N_per_m": 0.5, "outer_atoms_move_out_from_slab_middle_A": {"F": -0.04}, "moment_within_spheres_of_topmost_atoms_μB": {"Co": 3.0}, "their_moment_within_spheres_in_the_crystal_μB": {"Co": 3.09}}, "structure": {"cell": {"a": 5.431, "b": 4.653, "c": 5.567, "beta": 114.67}, "sites": [["Li", "2a", 0, 0, 0], ["Co", "2d", 0.5, 0, 0.5], ["F", "4e", 0.1739, 0.1853, 0.3678], ["F", "4e", 0.3541, 0.7078, 0.6607]], "relaxed_in": "r²SCAN+U (U = 2.3 eV on Co)", "starting_structure": "a measured one from the Crystallography Open Database", "slab": {"atoms": 96, "thickness_A": 20.2, "surface_cell": {"a": 4.65, "b": 10.86, "gamma": 90.0}}}, "ground_state": {"method": "r²SCAN+U", "program": "dft", "energy_above_hull_meV_per_atom": 0, "magnetic_order": "antiferromagnetic"}, "notes_on_the_results": {"notes": ["A calculation of the band edges in HSE06 failed."]}, "run_times": {"this_property": ["The learned potential PET-OMat, first guess at the structure, which DFT may not use (24 atoms): 13 s on 4 vCPUs (AMD EPYC).", "The learned potential PET-OMat, screening and relaxations of candidate slabs, 4 runs: from 1.7 min (at most 96 atoms, 1 face) to 7.5 min (at most 96 atoms, 10 faces) on 16 vCPUs (AMD EPYC), summing to 18 min.", "r²SCAN+U relaxation in a fixed cell, 9 runs (spin-polarised): from 34 s (24 atoms, 50 k-points, 5 steps) to 5.9 min (144 atoms, 6 k-points, cell with vacuum, 7 steps) on 16 vCPUs (AMD EPYC), summing to 20 min.", "r²SCAN+U single point, 12 runs (spin-polarised): from 7 s (24 atoms, 50 k-points) to 3.2 min (120 atoms, 12 k-points, cell with vacuum) on 16 vCPUs (AMD EPYC), summing to 13 min.", "r²SCAN+U single point with band energies, 3 runs (spin-polarised, cell with vacuum): from 3.6 min (96 atoms, 10 k-points, bands at 22 k-points) to 6.8 min (120 atoms, 12 k-points, bands at 22 k-points) on 16 vCPUs (AMD EPYC), summing to 17 min.", "r²SCAN+U single point with band energies (24 atoms, 32 k-points, bands at 1 k-point, spin-polarised): 20 s on 4 vCPUs (AMD EPYC).", "HSE06 single point with band energies (24 atoms, 32 k-points, bands at 3 k-points, spin-polarised): 58 s on 16 vCPUs (AMD EPYC).", "HSE06 single point, with its SCF unconverged, 2 runs (96 atoms, 4 k-points, spin-polarised, cell with vacuum): 18 to 26 min each on 32 vCPUs (AMD EPYC).", "HSE06 single point, with its SCF unconverged, 2 runs (72 atoms, 6 k-points, spin-polarised, cell with vacuum): 14 to 15 min each on 16 vCPUs (AMD EPYC).", "HSE06 single point, unfinished, 2 runs (72 atoms, 6 k-points, spin-polarised, cell with vacuum): 20 h each on 16 vCPUs (AMD EPYC).", "Together these used 690 vCPU-hours.", "These runs were for 3 cuts of its faces together."]}}